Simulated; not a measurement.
{"formula": "Bi2GeO5", "space_group": "Cmc2_1", "property": "surface energy and band edges", "of": {"face": "(3 1 0)", "termination": "O, with O at 1.37 Å beneath it as cut"}, "method": {"name": "r²SCAN on a slab, with HSE06 for the band edges that are marked so", "program": "dft", "known_error": "In our tests on ten faces, ionisation energies were on average 0.4 eV off in HSE06 and 0.8 in r²SCAN, and up to 1.1 and 1.7 too low (MgO), and seven faces' affinities 0.3 and 0.4 eV off on average, and up to 0.9 and 1.2; the surface energy is untested."}, "notes": ["The band edges are the crystal's own, and leave out the face's states in the gap.", "The cut isn't flat, but goes round some atoms.", "The cut breaks 13.0 Bi–O (2.31 to 2.57 Å) bonds per nm², for the two new faces together.", "The slab is bare and stoichiometric. A learned potential (PET-OMat) chose its cut and starting positions, from which r²SCAN relaxed it, with its middle held. A reconstruction may have been missed.", "The remaining notes are on the crystal's structure and ground state.", "With spin–orbit coupling a gap in r²SCAN is usually too narrow, so it needn't be nearer the real one than the gap without."], "caution": "Some of these results are doubtful; see the notes after them.", "structure": {"cell": {"a": 15.722, "b": 5.52, "c": 5.402}, "sites": [["Bi", "8b", 0.1684, 0.2194, 0], ["Ge", "4a", 0, 0.3138, 0.4577], ["O", "4a", 0, 0.4164, 0.7717], ["O", "8b", 0.0959, 0.1682, 0.4064], ["O", "8b", 0.2481, 0.0147, 0.7235]], "relaxed_in": "r²SCAN", "starting_structure": "a calculated one from the Materials Project", "slab": {"atoms": 80, "thickness_A": 19.0, "surface_cell": {"a": 5.4, "b": 11.42, "gamma": 90.0}}}, "values": {"surface_energy_J_per_m2": 0.68, "ionisation_energy_eV": 6.77, "electron_affinity_eV": 3.76, "ionisation_energy_hse06_eV": 7.3, "electron_affinity_hse06_eV": 3.54, "gap_at_face_eV": 2.58, "filled_surface_states_above_valence_top_eV": 0.42, "tensile_surface_stress_averaged_over_directions_N_per_m": 0.0, "outer_atoms_move_out_from_slab_middle_A": {"O": -0.44}}, "ground_state": {"method": "r²SCAN", "program": "dft", "energy_above_hull_meV_per_atom": 8, "magnetic_order": "none"}, "notes_on_the_results": {"notes": ["Relaxing moves O atoms by up to 1.0 Å, so the values are of a face that has rearranged, and may no longer end as it was cut.", "The surface stress isn't converged with thickness: a thinner slab gives 0.4 N/m.", "The values leave out spin–orbit coupling, which takes the crystal's gap from 3.01 to 2.74 eV, and can move both band edges.", "The remaining notes are on the crystal's structure and ground state.", "Learned potentials relaxed some other structures of this formula and put them higher, and DFT didn't calculate them, so one may still be lower.", "Without spin–orbit coupling, a wide gap in r²SCAN of an oxide of Bi is typically within about 10% of the measured edge of absorption."]}, "run_times": {"this_property": ["The learned potential PET-OMat, first guess at the structure, which DFT may not use (16 atoms): 9 s on 4 vCPUs (AMD EPYC).", "The learned potential PET-OMat, screening and relaxations of candidate slabs, 4 runs (at most 128 atoms): from 81 s (1 face) to 7.1 min (13 faces) on 16 vCPUs, summing to 13 min.", "r²SCAN relaxation in a fixed cell, 6 runs (6 k-points, cell with vacuum): from 53 s (32 atoms, 8 steps) to 14 min (48 atoms, 13 steps) on 16 vCPUs (AMD EPYC), summing to 27 min.", "r²SCAN single point, 12 runs: from 16 s (32 atoms, 36 k-points) to 18 min (96 atoms, 49 k-points, cell with vacuum) on 16 vCPUs, summing to 30 min.", "r²SCAN single point, 7 runs: from 9 s (16 atoms, 80 k-points) to 53 s (32 atoms, 6 k-points, cell with vacuum) on 4 vCPUs (AMD EPYC), summing to 3.4 min.", "r²SCAN single point with band energies, 3 runs (cell with vacuum): from 86 s (48 atoms, 12 k-points, bands at 22 k-points) to 6.5 min (80 atoms, 8 k-points, bands at 18 k-points) on 16 vCPUs (AMD EPYC), summing to 9.5 min.", "r²SCAN single point with band energies, 2 runs (16 atoms, bands at 1 k-point): 17 s (24 k-points) and 20 s (36 k-points) on 4 vCPUs (Intel Xeon).", "HSE06 single point, 4 runs: from 34 s (16 atoms, 24 k-points) to 29 min (48 atoms, 6 k-points, cell with vacuum) on 16 vCPUs (AMD EPYC), summing to 37 min.", "Together these used 32 vCPU-hours.", "These runs were for 5 cuts of its faces together."]}}